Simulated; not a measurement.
{"formula": "Pt4Ga3Al", "space_group": "R3", "property": "relaxed structure and formation energy", "method": {"name": "r²SCAN", "program": "our DFT code", "known_error": "On alloys and other crystals with few anions or none in our tests, it missed measured formation enthalpies by 0.05 eV per atom and volumes by 1.5% on average. Its competing phases and elements may have used any of our builds. Put on one zero, their energies agreed within 0.13 meV per atom in nine of ten, but about one magnetic run in fifty ended in another state."}, "notes": ["A learned potential took the relaxation's first steps, and DFT finished it. No distortion of lower symmetry was looked for, except any that an order of spins or orbitals brings, so the crystal may be unstable against one.", "The values with spin–orbit coupling rest on a further run, with no atom moved. All the others leave it out. In our tests on six compounds, our DFT code and VASP differed by 0.01 eV per atom on average in the coupling's effect on the formation energy.", "The hull is built from a list of measured and predicted phases of these elements, in the same method. Most of those were relaxed by a learned potential and then loosely by DFT, which in a few left the potential's cell as it was.", "In our tests the cohesive energies of 22 transition metals missed by 0.4 eV per atom on average, and a compound carries its elements' errors in proportion.", "The states at the Fermi level are averaged over about 0.1 eV.", "A label such as Pt1 counts that element's sites, in the structure's order.", "The formation energy is relative to fcc Pt, α-Ga and fcc Al.", "Our list of phases has no other structure of this formula, so none was compared."], "values": {"formation_energy_eV_per_atom": -0.782, "energy_above_hull_meV_per_atom": 27, "cohesive_energy_eV_per_atom": 5.14, "band_gap_eV": 0.0, "states_at_fermi_level_per_eV_per_atom": 0.2, "unenhanced_sommerfeld_coefficient_mJ_per_K2_per_mol_of_atoms": 0.47, "density_g_per_cm3": 14.28, "volume_Å3_per_atom": 14.78, "magnetic_order": "none", "formation_energy_with_spin_orbit_eV_per_atom": -0.747, "band_gap_with_spin_orbit_eV": 0.0, "states_at_fermi_level_with_spin_orbit_per_eV_per_atom": 0.2, "dimensions_of_bonding": 3, "is_polar": true, "nearest_neighbours_Å": {"Pt–Ga": 2.59, "Pt–Al": 2.61}, "neighbours": {"Pt1": "6 Ga (3 at 2.59 and 3 at 2.67 Å), 1 Al at 2.61 Å and 6 Pt (3 at 3.02 and 3 at 3.03 Å)", "Pt2": "2 Al at 2.61 and 2.65 Å, 5 Ga at 2.61 to 2.66 Å and 6 Pt (1 at 3.02 and 5 at 3.03 Å)", "Ga": "7 Pt at 2.59 to 2.67 Å, 4 Ga (2 at 3.03 and 2 at 3.06 Å) and 2 Al at 3.03 Å", "Al": "7 Pt (4 at 2.61 and 3 at 2.65 Å) and 6 Ga at 3.03 Å"}, "lowest_mixture_of_other_formulas": [{"formula": "PtGa", "space_group": "P6_3/mmc", "share_of_atoms": 0.75, "formation_energy_eV_per_atom": -0.708, "structure_is_from": "Alexandria"}, {"formula": "PtAl", "space_group": "P2_13", "share_of_atoms": 0.25, "formation_energy_eV_per_atom": -1.11, "structure_is_from": "the Materials Project"}], "energy_above_that_mixture_meV_per_atom": 27}, "structure": {"cell": {"a": 6.944, "c": 8.495}, "sites": [["Pt", "3a", 0, 0, 0], ["Pt", "9b", 0.0354, 0.7676, 0.4661], ["Ga", "9b", 0.1023, 0.3934, 0.902], ["Al", "3a", 0, 0, 0.6933]], "relaxed_in": "r²SCAN", "before_relaxation": {"source": "a calculated one from the Open Quantum Materials Database", "space_group": "R3", "cell": {"a": 7.013, "c": 8.577}, "sites": [["Pt", "3a", 0, 0, 0], ["Pt", "9b", 0.034, 0.7673, 0.4706], ["Ga", "9b", 0.1033, 0.3937, 0.9054], ["Al", "3a", 0, 0, 0.6955]]}}, "notes_on_the_results": {"notes": ["The relaxed crystal is itself among the listed phases, one from OQMD.", "No lower state came from starting with parallel spins.", "Its electrons could fill whole bands, but these overlap the next by at least 1.26 eV."]}, "run_times": {"relaxation_and_ground_state": ["The learned potential PET-MAD, first guess at the structure, which DFT may not use (8 atoms): 14 s on 4 vCPUs (AMD EPYC).", "Our DFT code, r²SCAN single point, 5 runs (8 atoms): from 9 s (250 k-points, light settings) to 22 s (686 k-points) on 4 vCPUs (AMD EPYC), summing to 76 s.", "Our DFT code, r²SCAN relaxation (8 atoms, 324 k-points, 4 steps): 8 s on 16 vCPUs (AMD EPYC).", "Our DFT code, r²SCAN single point with band energies (8 atoms, 432 k-points, bands at 342 k-points): 16 s on 16 vCPUs (AMD EPYC).", "Our DFT code, r²SCAN single point with density of states (8 atoms, 175 k-points, 1,400-point k-mesh for the density of states): 13 s on 16 vCPUs (AMD EPYC).", "Our DFT code, r²SCAN+SOC single point with density of states (8 atoms, 175 k-points, 1,400-point k-mesh for the density of states): 29 s on 16 vCPUs (AMD EPYC).", "Together these used 24 vCPU-minutes."]}}